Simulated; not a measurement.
{"formula": "Rb2CO3", "space_group": "Pnma", "property": "relaxed structure and formation energy", "method": {"name": "r²SCAN", "program": "dft", "known_error": "On oxides and halides in our tests, it missed measured formation enthalpies by 0.07 eV per atom and volumes by 1% on average. Its competing phases and elements may have used any of our builds. Put on one zero, their energies agreed within 0.13 meV per atom in nine of ten, but about one magnetic run in fifty ended in another state."}, "notes": ["A learned potential took the relaxation's first steps, and DFT finished it. No distortion of lower symmetry was looked for, except any that an order of spins or orbitals brings, so the crystal may be unstable against one.", "The hull is built from a list of measured and predicted phases of these elements, in the same method. Most of those were relaxed by a learned potential and then loosely by DFT, which in a few left the potential's cell as it was.", "A label such as Rb1 counts that element's sites, in the structure's order.", "The formation energy is relative to bcc Rb, graphite and O₂ molecules.", "The gap in r²SCAN is typically 20 to 30% too narrow, by our tests."], "caution": "Some of these results are doubtful; see the notes after them.", "structure": {"cell": {"a": 7.484, "b": 5.952, "c": 9.98}, "sites": [["Rb", "4c", 0.0329, 0.25, 0.2265], ["Rb", "4c", 0.1841, 0.25, 0.5823], ["C", "4c", 0.2568, 0.25, 0.9176], ["O", "4c", 0.3221, 0.25, 0.0379], ["O", "8d", 0.2258, 0.0618, 0.8575]], "relaxed_in": "r²SCAN", "before_relaxation": {"source": "a calculated one from the Materials Project", "space_group": "Pnma", "cell": {"a": 7.399, "b": 5.969, "c": 9.981}, "sites": [["Rb", "4c", 0.0374, 0.25, 0.2292], ["Rb", "4c", 0.1903, 0.25, 0.5811], ["C", "4c", 0.2527, 0.25, 0.9162], ["O", "4c", 0.3237, 0.25, 0.0355], ["O", "8d", 0.2187, 0.0617, 0.8566]]}}, "values": {"formation_energy_eV_per_atom": -1.88, "energy_above_hull_meV_per_atom": 0, "cohesive_energy_eV_per_atom": 4.82, "band_gap_eV": 3.9, "gap_is_direct": true, "least_direct_gap_eV": 3.9, "density_g_per_cm3": 3.45, "volume_Å3_per_atom": 18.52, "magnetic_order": "none", "dimensions_of_bonding": 3, "is_polar": false, "nearest_neighbours_Å": {"C–O": 1.29, "Rb–O": 2.81}, "neighbours": {"Rb1": "6 O at 2.81 to 2.90 Å [RbO₆ octahedron, angles 80 to 109°]", "Rb2": "7 O at 2.96 to 3.01 Å and 1 C at 3.20 Å [3 more C at 3.39 to 3.43 Å]", "C": "3 O (2 at 1.29 and 1 at 1.30 Å) and 1 Rb at 3.20 Å", "O1": "1 C at 1.30 Å and 5 Rb at 2.83 to 3.01 Å", "O2": "1 C at 1.29 Å and 4 Rb at 2.81 to 2.99 Å"}, "shortest_distances_of_other_pairs_Å": {"Rb–Rb": 3.73}, "lowest_mixture_of_other_formulas": [{"formula": "Rb3(CO3)2", "space_group": "Pnnm", "share_of_atoms": 0.458, "formation_energy_eV_per_atom": -1.701, "structure_is_from": "Alexandria"}, {"formula": "Rb4CO4", "space_group": "P2_1", "share_of_atoms": 0.375, "formation_energy_eV_per_atom": -1.437, "structure_is_from": "the Materials Project"}, {"formula": "Rb2C2O4", "space_group": "Pbam", "share_of_atoms": 0.167, "formation_energy_eV_per_atom": -1.665, "structure_is_from": "the Materials Project"}], "energy_above_that_mixture_meV_per_atom": -284}, "measured": ["Measured on Rb2CO3 (P21/c): density 3.47 g/cm³.", "Measured on Rb2CO3 (P21/c): density 3.5 g/cm³.", "Measured on Rb2CO3 (P21/c): formation enthalpy -1136 kJ/mol, or -1.9623 eV/atom (298 K).", "Measured on Rb2CO3 (P21/c): formation enthalpy -1136 kJ/mol (298 K).", "Measured on Rb2CO3 (P21/c): formation enthalpy -1.9623 eV/atom (298 K).", "Measured: volume 19.13 Å³/atom (diffraction)."], "notes_on_the_results": {"notes": ["In a separate calculation of its elastic constants at 0 K, a strain lowered the structure's energy, so it came out mechanically unstable. These values are for it undistorted.", "Another structure of this formula, a measured one (COD 1536449) in space group P2_1/c, lies 5 meV per atom below the crystal, which counts as a tie, and its volume is about 2% smaller.", "The relaxed crystal is itself among the listed phases, one from the Materials Project, and the Materials Project or the COD lists a sample in its space group.", "No moments survive from a start with parallel spins.", "The band gap is direct, at Γ."]}, "run_times": {"relaxation_and_ground_state": ["r²SCAN single point (24 atoms, 24 k-points, spin-polarised): 26 s on 4 vCPUs (AMD EPYC).", "r²SCAN single point (24 atoms, 90 k-points): 9 s on 16 vCPUs (AMD EPYC).", "r²SCAN relaxation (24 atoms, 24 k-points, 7 steps): 12 s on 16 vCPUs (AMD EPYC).", "r²SCAN single point with band energies (24 atoms, 24 k-points, bands at 57 k-points): 12 s on 16 vCPUs (AMD EPYC).", "r²SCAN single point with band energies (24 atoms, 24 k-points, bands at 4 k-points): 15 s on 4 vCPUs (AMD EPYC).", "Together these used 12 vCPU-minutes."]}}